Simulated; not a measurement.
{"formula": "LaBi3Te6", "space_group": "P2_1/m", "property": "point defect", "of": {"defect": "Ni on La's site"}, "method": {"name": "r²SCAN+rVV10 supercell at one k-point, searched from several starting structures in PBEsol, corrected for its size, and set against HSE06's band edges", "program": "VASP 6.6.1, with our DFT code for the band edges and the permittivity, and pydefect 0.10.1 for the correction", "known_error": "Twenty-nine levels of Ti to Cu, nearly all in tetrahedral semiconductors, were 0.2 eV from measured ones on average, but both in gaps of over 3.5 eV were 0.8 too high; formation energies were 0.5 eV off for Schottky and Frenkel pairs, nearly all in halides, and a like calculation of neutral oxygen vacancies was 0.8 eV off."}, "notes": ["Charges from +1 to −3 were calculated, in a supercell of 60 atoms whose images lie 13.1 Å apart. There, at one mean-value k-point, away from Γ, VASP relaxed 27 defect structures with PBEsol, and then, with r²SCAN+rVV10, the best at each charge that the defect held. A relaxation stops, often at its first step in the second functional, once it is predicted to gain under 4 meV more in the first or 8 meV in the second, and that gain is counted. One that runs out of steps may have up to 50 meV left. The size correction (after Kumagai and Oba) uses a static permittivity of 25 to 43 by axis.", "The remaining notes are on the crystal's structure and ground state.", "The ground state's band edges weren't searched for again with spin–orbit coupling, so its gap with that may be too wide. The ground state's two gaps alone don't show whether spin–orbit coupling has inverted the bands.", "Without spin–orbit coupling, the gap in r²SCAN+rVV10 of a compound of Pb, Bi or Po can be far wider than the real one, as it is in PbTe and Bi₂Te₃.", "With spin–orbit coupling a gap in r²SCAN+rVV10 is usually too narrow, unless the bands are inverted, so it needn't be nearer the real one than the gap without."], "caution": "Some of these results are doubtful; see the notes after them.", "values": {"stable_charges": null, "transition_levels": null, "formation_energy_with_fermi_level_at_valence_band_top_eV": null, "formation_energy_with_fermi_level_in_mid_gap_eV": null}, "structure": {"cell": {"a": 13.141, "b": 4.403, "c": 13.132, "beta": 110.34}, "sites": [["La", "2e", 0.1959, 0.25, 0.0437], ["Bi", "2e", 0.3423, 0.25, 0.4501], ["Bi", "2e", 0.6028, 0.25, 0.1483], ["Bi", "2e", 0.9598, 0.25, 0.6953], ["Te", "2e", 0.1217, 0.25, 0.4759], ["Te", "2e", 0.2342, 0.25, 0.8005], ["Te", "2e", 0.5626, 0.25, 0.3862], ["Te", "2e", 0.6011, 0.25, 0.9201], ["Te", "2e", 0.7577, 0.25, 0.7478], ["Te", "2e", 0.9721, 0.25, 0.1081]], "relaxed_in": "r²SCAN+rVV10", "starting_structure": "a calculated one from the Alexandria database"}, "ground_state": {"method": "r²SCAN+rVV10", "program": "our DFT code", "energy_above_hull_meV_per_atom": 27, "magnetic_order": "none"}, "notes_on_the_results": {"notes": ["The band edges are HSE06's, by our DFT code, 1.1 eV apart. Aligned by the mean electrostatic potential, HSE06's valence-band top lies 0.15 eV below r²SCAN+rVV10's, and its conduction-band bottom 0.08 eV above r²SCAN+rVV10's, whose gap is 0.90 eV with the supercell's settings. These values leave out spin–orbit coupling, which narrows the ground state's gap by 0.79 eV. Unless it is said below, a deep level stays put while those edges move, so its depth changes by that edge's shift.", "The defect's levels aren't settled, since at a charge of −3 a run didn't finish or didn't settle.", "The study goes on without counting those runs of the defect, so none of the numbers below is settled. As the Fermi level rises through the gap, the defect's charge goes from 0 to −1, then −2, then −3. (0/−1) isn't settled: at a charge of 0, a further hole may well be held like the one before it, but this method can't show by how much. (−1/−2) lies 0.52 eV above the valence-band top and 0.60 eV below the conduction-band bottom. (−2/−3) lies 0.79 eV above the valence-band top and 0.33 eV below the conduction-band bottom. It isn't known whether the defect can turn positive.", "At a charge of −1, with two unpaired electrons and 73% of the atoms' spin on one Ni, it has 4 Te at 2.57 to 2.74 Å, where La had 8 Te at 3.26 to 3.40 Å (of which 4 Te are now 4.26 to 4.31 Å away), and lies 1.2 Å off the site. At a charge of −2, with one unpaired electron and 76% of the atoms' spin on one Ni, it has 4 Te at 2.51 to 2.69 Å and 1 Bi at 2.95 Å, where La had 8 Te at 3.26 to 3.40 Å (of which 4 Te are now 4.61 to 4.63 Å away), and lies 1.6 Å off the site. At a charge of −3, it has 4 Te at 2.63 to 2.77 Å and 3 Bi at 2.70 to 2.75 Å, where La had 8 Te at 3.26 to 3.40 Å (of which 5 Te are now 5.46 to 6.68 Å away), and lies 3.4 Å off the site.", "Formation energy, not settled: 1.47 eV with the Fermi level in mid-gap (2.06 eV or less at the valence-band top and 0.01 eV at the conduction-band bottom), under the conditions of growth that favour the defect most, with chemical potentials, counted from the elements at 0 K, of −0.07 eV for Ni and −4.09 eV for La, in equilibrium with solid Bi₄Te₃ from the Materials Project, solid Bi₂Te₃ from the Materials Project, solid La₆Te₁₁ from our own calculations and solid BiNiTe from OQMD. These energies put the crystal 27 meV per atom above its competing phases of other formulas, which is within the functional's error, so it is taken as level with them, which narrows the chemical potentials' range or fixes them.", "At a charge of −1 the defect can capture an electron from the conduction-band bottom, which frees 0.60 eV. Its luminescence isn't settled, since its levels aren't, so these numbers are only for information. The atoms then move, by 5.3 amu^½ Å in mass-weighted distance, and give 0.17 eV to phonons, so the emission peaks at 0.44 eV. Of that relaxation, 0.05 eV is the correction for the cell's size, mostly for the ions' polarisation beyond it. The motion and its forces are only those within the cell. By the forces that set off that motion, the phonons' mean energy is 11 meV, and so the Huang–Rhys factor is 16. That makes the band 0.10 eV wide at half its height in the cold, and 0.22 eV at 300 K. The two states' parabolas cross 0.29 eV up, which is the classical barrier to capture without light. Any error in HSE06's gap passes into these energies.", "At a charge of −3 at least one starting structure didn't settle, or rearranged the whole cell, and is left out. Where Ni has a partly filled d or f shell, its levels are less sure, since r²SCAN misplaces such a shell. The spin isn't settled, since with no unpaired electrons the charge of −1 lies only about 0.02 eV higher than with two.", "These further numbers aren't settled. By r²SCAN+rVV10's own states, at +1, 0, −1, −2 and −3, (0/−1) lies 0.09 eV inside the valence band. A carrier in a wide orbital is counted from its band edge there, and moves with it from r²SCAN to HSE06. The energy of so spread a hole depends on the cell. At its one k-point, the perfect crystal's highest filled level lies 0.16 eV below the valence-band top.", "At a charge of −3 it has moved so far that it is really an interstitial beside a vacancy. Only the nearest neighbours are listed, so longer bonds may be left out."]}, "run_times": {"this_property": ["Our DFT code, r²SCAN single point (20 atoms, 18 k-points): 17 s on 4 vCPUs (AMD EPYC).", "Our DFT code, r²SCAN single point (20 atoms, 56 k-points): 16 s on 16 vCPUs (AMD EPYC).", "Our DFT code, r²SCAN single point with band energies, 4 runs (20 atoms): from 13 s (36 k-points, bands at 4 k-points) to 28 s (18 k-points, bands at 45 k-points) on 16 vCPUs (AMD EPYC), summing to 90 s.", "Our DFT code, HSE06 single point with band energies (20 atoms, 18 k-points, bands at 3 k-points): 6.2 min on 32 vCPUs (AMD EPYC).", "Our DFT code, r²SCAN DFPT Γ-point phonons, permittivity and Born charges with their ground state (20 atoms, 36 k-points, 256-point k-mesh for the field's response in a reduced basis): 54 min on 16 vCPUs (AMD EPYC).", "Our DFT code, r²SCAN DFPT permittivity and Born charges with their ground state (20 atoms, 140 k-points, further k-points of its own for the field's response): 6.6 min on 16 vCPUs (AMD EPYC).", "pydefect, finite-size charge corrections, 29 runs: 2 to 3 s each on 4 vCPUs, summing to 62 s.", "Its runs, timed or not, include those on the perfect crystal, and any on an element, but not those behind its hull of competing phases."]}}